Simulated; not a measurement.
{"formula": "Ge", "space_group": "P6_3/mmc", "property": "lattice thermal conductivity", "of": {"temperature_K": 300}, "method": {"name": "the phonons' Boltzmann equation with three-phonon, four-phonon and isotope scattering, and wave-like tunnelling between branches, on forces from r²SCAN", "program": "The DFT code, phono3py 4.13 and FourPhonon 1.3, with our own scripts for the force constants", "known_error": "In our test of r²SCAN near 300 K on 44 crystals that are bonded in three dimensions, it lay typically 13% above single crystals' measured values and 50% above polycrystals', and one in ten was off by a factor of 2."}, "notes": ["The conductivity is a mean over directions, for the perfect lattice as it is at 0 K, whether or not that survives to this temperature.", "The force constants were fitted to the forces in 78 randomly displaced supercells.", "The strongest bonds set the cubic forces' share, which says little of a loosely held atom.", "The carriers' medians are weighted by the heat that each mode carries, and that of the free path needn't be the product of the other two. These medians follow whichever modes still carry the heat, so more scattering can raise them.", "Branches are counted from the lowest at each wavevector.", "The phonons' mesh has 1,445 wavevectors, and a listed mode's share of the heat is that of all its equivalent wavevectors together. The modes nearest Γ also stand for the longer waves that the mesh misses, so their shares, and those of the lowest frequencies, depend on the mesh.", "The grains' walls are taken to scatter every phonon.", "Wavevectors q are in the reciprocal axes of the conventional cell."], "caution": "The crystal's structure or ground state is in some doubt; see the notes after the results.", "structure": {"cell": {"a": 4.004, "c": 13.144}, "sites": [["Ge", "4e", 0, 0, 0.0932], ["Ge", "4f", "1/3", "2/3", 0.1559]], "relaxed_in": "r²SCAN", "starting_structure": "a calculated one from the Materials Project"}, "values": {"conductivity_W_per_m_K": 44, "conductivity_by_axis_W_per_m_K": {"a": 46, "b": 46, "c": 39}, "isotopically_pure_conductivity_W_per_m_K": 50, "conductivity_in_100_nm_grains_W_per_m_K": 16, "lattice_thermal_diffusivity_mm2_per_s": 26, "isochoric_heat_capacity_MJ_per_m3_K": 1.68, "heat_carriers": {"median_free_path_nm": 230, "median_speed_km_per_s": 2.8, "median_lifetime_ps": 94, "percent_of_heat_capacity_that_carries_half_the_heat": 1.6}, "frequency_below_which_heat_is_carried_cm-1": {"50%": 59, "90%": 143}, "percent_of_heat_by_frequency_cm-1": {"0 to 20": 8, "20 to 40": 26, "40 to 60": 17, "60 to 80": 15, "80 to 100": 10, "100 to 120": 8, "120 to 140": 4, "140 to 160": 3, "160 to 180": 2, "180 to 200": 1, "over 200": 5}, "percent_of_heat_by_branch": {"1": 20, "2": 19, "3": 18, "4": 7, "5": 5, "6": 3, "7 to 24": 29}, "modes_that_carry_the_most_heat": [{"branch": 3, "at": "q = (1/17, 0, 1/5)", "equivalent_wavevectors": 12, "frequency_cm-1": 38, "speed_km_per_s": 5.0, "lifetime_ps": 280, "percent_of_heat": 4.7}, {"branch": 3, "at": "q = (1/17, 0, 0)", "equivalent_wavevectors": 6, "frequency_cm-1": 30, "speed_km_per_s": 5.3, "lifetime_ps": 400, "percent_of_heat": 4.4}, {"branch": 1, "at": "q = (1/17, 0, 1/5)", "equivalent_wavevectors": 12, "frequency_cm-1": 22, "speed_km_per_s": 2.8, "lifetime_ps": 580, "percent_of_heat": 3.1}, {"branch": 1, "at": "q = (1/17, 0, 0)", "equivalent_wavevectors": 6, "frequency_cm-1": 16, "speed_km_per_s": 2.8, "lifetime_ps": 970, "percent_of_heat": 3.1}, {"branch": 2, "at": "q = (1/17, 0, 1/5)", "equivalent_wavevectors": 12, "frequency_cm-1": 25, "speed_km_per_s": 3.2, "lifetime_ps": 400, "percent_of_heat": 2.9}, {"branch": 2, "at": "q = (1/17, 0, 0)", "equivalent_wavevectors": 6, "frequency_cm-1": 17, "speed_km_per_s": 2.9, "lifetime_ps": 880, "percent_of_heat": 2.9}, {"branch": 3, "at": "q = (0, 0, 1/5)", "equivalent_wavevectors": 2, "frequency_cm-1": 28, "speed_km_per_s": 5.4, "lifetime_ps": 450, "percent_of_heat": 1.7}, {"branch": 5, "at": "q = (1/17, 0, 2/5)", "equivalent_wavevectors": 12, "frequency_cm-1": 59, "speed_km_per_s": 5.0, "lifetime_ps": 96, "percent_of_heat": 1.2}], "heat_capacity_weighted_anharmonic_linewidth_percent_of_frequency": 0.43, "cubic_forces_at_classical_thermal_displacements_percent_of_harmonic": 15, "four_phonon_percent_of_heat_carrying_phonons_scattering": 7, "tunnelling_percent_of_conductivity": 0}, "measured": ["Measured on Ge (Fd-3m): thermal conductivity 0.63 W/(cm K), or 63 W/(m K).", "Measured on Ge (phase not stated): thermal conductivity 60 W/(m K) (300 K, n-type, resistivity 1.89e-6 ohm m).", "Measured on Ge (Fd-3m): thermal conductivity 0.599 W/(cm K) (300 K, high-purity).", "Measured on Ge (Fd-3m): thermal conductivity 59 W/(m K) (300 K).", "Measured on Ge (Fd-3m): thermal conductivity 59.9 W/(m K) (near room temperature).", "Measured on Ge (diamond cubic, Fd-3m): thermal conductivity 58.6 W/(m K) (298 K).", "Measured on Ge (Fd-3m): thermal conductivity 60 W/(m K) (bulk)."], "ground_state": {"method": "r²SCAN", "program": "dft", "energy_above_hull_meV_per_atom": 8, "magnetic_order": "none"}, "notes_on_the_results": {"notes": ["The conductivity would be 9% higher without four-phonon scattering, and 3% lower in the relaxation-time approximation.", "Our own correction for the longest sound waves, which phono3py's mesh samples poorly, gives 11% of the conductivity.", "A separate calculation of its harmonic spectrum, by frozen waves, found no imaginary mode at its own wavevectors.", "The remaining notes are on the crystal's structure and ground state.", "Another structure of this formula, a measured one (COD 9011999) in space group Fd-3m, lies 7 meV per atom below the crystal.", "In r²SCAN, a gap as narrow as this crystal's is often half the real one, or less."]}, "run_times": {"this_property": ["Drawing of randomly displaced supercells: 1 s on 4 vCPUs (AMD EPYC).", "r²SCAN single point, 82 runs: from 11 s (32 atoms, 24 k-points) to 45 s (40 atoms, 54 k-points) on 16 vCPUs, summing to 26 min.", "phono3py and FourPhonon, phonon Boltzmann transport with three-phonon scattering and randomly sampled four-phonon processes, after a fit of force constants to given forces (8 atoms, 1,445 three-phonon q-points): 2.6 min on 16 vCPUs (AMD EPYC).", "Together these used 7.6 vCPU-hours."]}}